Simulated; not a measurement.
{"formula": "HoBi2O4Br", "space_group": "P4/mmm", "property": "Seebeck coefficient against doping and temperature", "of": {"carriers": "electrons"}, "method": {"name": "Boltzmann equation at a constant relaxation time, on HSE06's bands without spin–orbit coupling, as our own script fitted them to its levels and r²SCAN's", "program": "Our DFT code and BoltzTraP2 26.3.1", "known_error": "In our only tests with gaps over 1 eV in r²SCAN, on three oxides and TiCoSb, whose gaps reach 2.2 eV, it fell short of all 14 measured coefficients, typically by a third. Those tests were with spin–orbit coupling. Our checks add no k-points between the lines that a note describes, so a value can occasionally be off by several times what they show, above all where many bands cross near an edge, as in a supercell."}, "notes": ["Each mass is that of one parabolic band with as many electrons and the same conductivity or Seebeck coefficient.", "The values without an axis are for grains of all orientations side by side.", "While one sign of carrier conducts, the coefficient depends on how the relaxation time changes with energy, and not on its length. The second set of values has scattering in proportion to the density of states, which in doped crystals missed measurements by more, nearly always falling short, and sometimes had the wrong sign.", "The highest power factor is sought among the dopings of 10¹⁷ to 10²¹ per cm³ that give the coefficient the carriers' own sign, and leave the Fermi level within 0.5 eV of the gap.", "Doping only moves the Fermi level in the static crystal's bands, which is crude at 10²¹ per cm³. Phonon drag and polarons are left out, and whether the crystal can be so doped or so heated isn't calculated.", "The remaining notes are on the crystal's structure and ground state.", "Ho is calculated as trivalent, with its 4f electrons held in the core, so their moment and levels are left out. Its PAW file is pslibrary's, regenerated with an added f projector that was set by agreement with VASP.", "The gap in r²SCAN is typically 20 to 30% too narrow, by our tests.", "With spin–orbit coupling a gap in r²SCAN is usually too narrow, so it needn't be nearer the real one than the gap without.", "The ground state's values with spin–orbit coupling are our DFT code's without it, plus the changes that VASP finds in r²SCAN, since our DFT code can't add it with our PAW files that hold 4f electrons in the core."], "caution": "Some of these results are doubtful; see the notes after them.", "values": {"net_doping_per_cm3": [1e+18, 1e+19, 1e+20, 1e+21], "seebeck_coefficient_microvolt_per_K": {"300 K": [-328, -147, -40, null], "600 K": [-418, -227, -78, null], "900 K": [-473, -278, -112, null]}, "seebeck_coefficient_with_scattering_by_density_of_states_microvolt_per_K": {"300 K": [-283, -110, -21, null], "600 K": [-369, -180, -44, null], "900 K": [-420, -227, -68, null]}, "seebeck_coefficient_by_axis_microvolt_per_K": {"a": {"300 K": [-329, -148, -41, null], "600 K": [-419, -228, -80, null], "900 K": [-475, -280, -115, null]}, "c": {"300 K": [-326, -145, -36, null], "600 K": [-414, -222, -69, null], "900 K": [-463, -268, -95, null]}}, "conductivity_over_relaxation_time_1e18_per_ohm_m_s": {"300 K": [0.11, 1.1, 9.5, null], "600 K": [0.1, 1.0, 9.3, null], "900 K": [0.099, 0.98, 9.1, null]}, "conductivity_over_relaxation_time_by_axis_1e18_per_ohm_m_s": {"a": {"300 K": [0.13, 1.3, 12, null], "600 K": [0.13, 1.2, 12, null], "900 K": [0.12, 1.2, 11, null]}, "c": {"300 K": [0.061, 0.59, 5.0, null], "600 K": [0.057, 0.56, 4.8, null], "900 K": [0.053, 0.53, 4.5, null]}}, "fermi_level_above_the_conduction_band_bottom_eV": {"300 K": [-0.03, 0.05, 0.27, null], "600 K": [-0.12, 0.01, 0.26, null], "900 K": [-0.23, -0.04, 0.24, null]}, "conductivity_mass_in_electron_masses": {"300 K": [0.26, 0.27, 0.3, null], "600 K": [0.27, 0.28, 0.3, null], "900 K": [0.28, 0.29, 0.31, null]}, "seebeck_mass_in_electron_masses": {"300 K": [0.27, 0.28, 0.29, null], "600 K": [0.28, 0.28, 0.29, null], "900 K": [0.28, 0.28, 0.3, null]}, "highest_power_factor_over_relaxation_time_1e10_W_per_m_K2_s": {"300 K": 2.3, "600 K": 6.4, "900 K": 12}, "doping_at_that_power_factor_per_cm3": {"300 K": 1e+19, "600 K": 4e+19, "900 K": 7e+19}, "seebeck_coefficient_at_that_power_factor_microvolt_per_K": {"300 K": -132, "600 K": -132, "900 K": -132}, "gap_of_these_bands_eV": 2.32}, "structure": {"cell": {"a": 3.867, "c": 9.248}, "sites": [["Ho", "1a", 0, 0, 0], ["Bi", "2h", 0.5, 0.5, 0.2671], ["O", "4i", 0, 0.5, 0.1473], ["Br", "1b", 0, 0, 0.5]], "relaxed_in": "r²SCAN", "starting_structure": "a measured one from the Crystallography Open Database"}, "ground_state": {"method": "r²SCAN", "program": "our DFT code", "energy_above_hull_meV_per_atom": 0, "magnetic_order_without_4f_moments": "none"}, "notes_on_the_results": {"notes": ["The bands are r²SCAN's, corrected by a fit to HSE06's own levels at 58 k-points. Near the edges the fit misses a point that is left out of it by about 2 meV, on average.", "The bands have a gap of 2.32 eV, against a gap of 1.84 eV in r²SCAN. The 4f electrons of Ho are held in the core. That leaves out their moments, which would scatter the carriers, and their levels, which may lie in the gap and trap them.", "Within 0.3 eV of their bottom, the conduction bands have minima at Γ (one valley).", "These bands leave out spin–orbit coupling, which our DFT code can't give with the PAW files that we made to hold 4f in the core. It would change the coefficient wherever it splits or moves a band's edge. In VASP's r²SCAN, the bands have a gap of 1.64 eV with it, and a gap of 1.82 eV without.", "The sums count the calculated bands' states within 1.2 eV of the band edges, with BoltzTraP2's limit on the Fermi function's argument (fd._FD_XMAX) set to 60. For the second set, our script finds the mean squared velocity at each energy in bins of 0.005 meV, on up to eight randomly shifted k-meshes.", "BoltzTraP2 interpolated the bands from 714 k-points that symmetry leaves distinct, and misses further points near the edges by about 1 meV. The crystal's lattice planes lie up to 9.2 Å apart, so each k-point near a band edge was put on a line of 16 across the zone, at right angles to those planes. As a check, the sums were repeated with lines of half as many, and with a Fourier series that is smoother from one line to the next, each time with other random shifts. That changes the given tables of Seebeck coefficients and conductivities by 1% or less, with a coefficient's size taken as at least 86 μV/K and at most 500.", "A null Seebeck coefficient at one doping is where the Fermi level would lie over 0.5 eV beyond the gap, which wasn't calculated.", "The remaining notes are on the crystal's structure and ground state.", "The ground state's band edges weren't searched for again with spin–orbit coupling, so its gap with that may be too wide."]}, "run_times": {"this_property": ["Our DFT code, r²SCAN single point with band energies, 6 runs (8 atoms, 72 k-points): from 6 s (bands at 4 k-points) to 17 s (bands at 128 k-points) on 4 vCPUs (AMD EPYC), summing to 57 s.", "Gaussian-process model of a hybrid's correction to the bands, 3 runs: 1 s each on 4 vCPUs (AMD EPYC), summing to 3 s.", "Our DFT code, HSE06 single point with band energies, 2 runs (8 atoms, 36 k-points, light settings): 94 s (bands at 20 k-points) and 1.8 min (bands at 28 k-points) on 16 vCPUs (AMD EPYC).", "Our DFT code, r²SCAN single point with band energies, 3 runs (8 atoms, 72 k-points, bands at 182 k-points): 37 to 40 s each on 16 vCPUs (Intel Xeon), summing to 1.9 min.", "BoltzTraP2, band interpolation and Boltzmann transport, 3 runs (8 atoms, 4 bands): from 11 s to 12 s (both of those: 714 irreducible k-points) on 4 vCPUs (AMD EPYC), summing to 35 s.", "BoltzTraP2, band interpolation and search for valleys (8 atoms, 4 bands, 174 irreducible k-points): 2 s on 4 vCPUs (AMD EPYC).", "Together these used 92 vCPU-minutes."]}}